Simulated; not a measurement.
{"formula": "Cs2UCl2F4", "space_group": "C2/m", "property": "magnetic ground state among collinear orders", "method": {"name": "r²SCAN+U (U = 1 eV on uranium)", "program": "dft", "known_error": "On oxides and halides of Ce and uranium we have tested it on only two measured magnets, which are too few to give its error."}, "notes": ["The moments are spins alone, and a site's is that within a sphere whose radius is about 0.4 of its atom's shortest bond.", "The values with spin–orbit coupling rest on a further run, with no atom moved and the spins started along c. All the others leave it out. A small change in an actinide's spin doesn't show that the coupling matters little.", "The moments on uranium are the spins alone, without the orbital moment, which opposes the spin and is usually as large or larger. The real moments on uranium, and their order, may be quite different, or they may vanish.", "In our tests on UO₂, CeO₂ and CeF₃, the gap in r²SCAN+U was about 1 to 3 eV too narrow (against the measured gaps in Chen and Kaltsoyannis, J. Phys. Chem. C 126, 11426, 2022; Lukens et al., Chemical Science, 2023; and Itoh et al., Journal of Luminescence, 2009).", "With spin–orbit coupling a gap in r²SCAN+U is usually too narrow, so it needn't be nearer the real one than the gap without."], "caution": "Some of these results are doubtful; see the notes after them.", "structure": {"cell": {"a": 13.425, "b": 6.792, "c": 5.392, "beta": 93.89}, "sites": [["Cs", "4i", 0.3587, 0, 0.3412], ["U", "2a", 0, 0, 0], ["Cl", "4i", 0.1854, 0, 0.8125], ["F", "8j", 0.0477, 0.2339, 0.2467]], "relaxed_in": "r²SCAN+U (U = 1 eV on uranium)", "starting_structure": "a calculated one from the Alexandria database"}, "values": {"magnetic_order": "ferromagnetic", "kind_of_order_is_decided_in_this_method": false, "net_moment_μB_per_formula_unit": 2.0, "magnetisation_T": 0.095, "site_moments_μB": {"U": 1.63}, "with_spin_orbit": {"sizes_of_spin_moments_μB": {"U": 1.54}, "net_spin_moment_μB_per_formula_unit": 1.9}, "without_it_on_the_same_k_points": {"sizes_of_spin_moments_μB": {"U": 1.63}, "net_spin_moment_μB_per_formula_unit": 2.0}}, "ground_state": {"method": "r²SCAN+U", "program": "dft", "energy_above_hull_meV_per_atom": 55}, "notes_on_the_results": {"notes": ["The lowest orders that were compared lie within 1 meV per magnetic atom of each other, so in this method the crystal would order only below about 10 K, if at all, unless other pairs of spins couple more strongly.", "The magnetic order is undecided, since the lowest states are too close to rank with confidence. One of them has opposed spins and no net moment, and the values are for another.", "This is the lowest state found from seven collinear starts. With the full k-points, and relaxed only where that promised a gain, the best other state, in which the share of U–U pairs that are opposed is none at 5.39 Å, none at 6.79 Å and all at 7.52 Å, lies within 0.1 meV per U of it.", "The electrons with a U may settle in several states, and this is the lowest that a search found in this cell."]}}